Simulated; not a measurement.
{"formula": "HfP2S6", "space_group": "R3", "property": "lattice thermal conductivity", "of": {"temperature_K": 300}, "method": {"name": "the phonons' Boltzmann equation with three-phonon, four-phonon and isotope scattering, and wave-like tunnelling between branches, on forces from r²SCAN+rVV10", "program": "The DFT code, phono3py 4.13 and FourPhonon 1.3, with our own scripts for the force constants", "known_error": "In our test of r²SCAN+rVV10 near 300 K on 14 crystals of layers or chains, and none of molecules, it was typically a factor of 1.4 from the measured value, and mostly too high."}, "notes": ["The crystal is taken as perfectly ordered, and any mixing of its elements on one kind of site, as in a solid solution, would usually lower the conductivity, and greatly if their masses differ widely.", "The conductivity is a mean over directions, for the perfect lattice as it is at 0 K, whether or not that survives to this temperature.", "The force constants were fitted to the forces in 158 randomly displaced supercells, with Born charges found by perturbation theory with r²SCAN.", "Across weak bonds the value is the least sure: in three layered crystals, other random supercells moved it by 11 to 24%, and the ratio of the best direction to the worst by up to 37%.", "The strongest bonds set the cubic forces' share, which says little of a loosely held atom.", "The carriers' medians are weighted by the heat that each mode carries, and that of the free path needn't be the product of the other two. These medians follow whichever modes still carry the heat, so more scattering can raise them.", "The carriers' speed along a direction is only its part that way, and the figures that name no direction are of the mean.", "Branches are counted from the lowest at each wavevector.", "The phonons' mesh has 1,089 wavevectors, and a listed mode's share of the heat is that of all its equivalent wavevectors together. The modes nearest Γ also stand for the longer waves that the mesh misses, so their shares, and those of the lowest frequencies, depend on the mesh.", "Tunnelling between branches is in the conductivity, and is left out of the shares of the heat and of the medians.", "The grains' walls are taken to scatter every phonon. The values by axis within one grain include tunnelling.", "An element's sites are numbered in the order in which the structure lists them.", "Wavevectors q are in the reciprocal axes of the conventional cell.", "The values leave out spin–orbit coupling.", "The remaining notes are on the crystal's structure and ground state.", "The gap in r²SCAN+rVV10 is typically 20 to 30% too narrow, by our tests."], "values": {"conductivity_W_per_m_K": 5.5, "conductivity_by_axis_W_per_m_K": {"a": 7.5, "b": 7.5, "c": 1.5}, "isotopically_pure_conductivity_W_per_m_K": 5.5, "conductivity_in_100_nm_grains_W_per_m_K": 3.0, "conductivity_by_axis_within_one_100_nm_grain_W_per_m_K": {"a": 4.0, "b": 4.0, "c": 0.78}, "frequency_below_which_heat_is_carried_in_100_nm_grains_cm-1": {"50%": 50, "90%": 85}, "percent_of_heat_by_the_lowest_three_branches_in_100_nm_grains": 92, "lattice_thermal_diffusivity_mm2_per_s": 3.7, "isochoric_heat_capacity_MJ_per_m3_K": 1.5, "heat_carriers": {"median_free_path_nm": 71, "median_speed_km_per_s": 2.3, "median_lifetime_ps": 25, "percent_of_heat_capacity_that_carries_half_the_heat": 1.1}, "heat_carriers_along_the_best_direction": {"median_speed_km_per_s": 2.1, "median_lifetime_ps": 24, "percent_of_heat_capacity_that_carries_half_the_heat": 0.73}, "heat_carriers_along_the_worst_direction": {"median_speed_km_per_s": 1.5, "median_lifetime_ps": 53, "percent_of_heat_capacity_that_carries_half_the_heat": 0.18}, "frequency_below_which_heat_is_carried_cm-1": {"50%": 40, "90%": 75}, "percent_of_heat_by_frequency_cm-1": {"0 to 20": 14, "20 to 30": 24, "30 to 40": 13, "40 to 50": 14, "50 to 60": 9, "60 to 70": 11, "70 to 80": 9, "80 to 90": 2, "over 90": 4}, "percent_of_heat_by_branch": {"1": 22, "2": 31, "3": 43, "4": 1, "5": 0, "6": 1, "7 to 27": 3}, "modes_that_carry_the_most_heat": [{"branch": 3, "at": "q = (1/11, 0, 0)", "equivalent_wavevectors": 6, "frequency_cm-1": 26, "speed_km_per_s": 4.4, "lifetime_ps": 92, "percent_of_heat": 6.5}, {"branch": 2, "at": "q = (1/11, 0, 0)", "equivalent_wavevectors": 6, "frequency_cm-1": 16, "speed_km_per_s": 2.6, "lifetime_ps": 180, "percent_of_heat": 4.6}, {"branch": 3, "at": "q = (0, 1/11, 1/3)", "equivalent_wavevectors": 6, "frequency_cm-1": 27, "speed_km_per_s": 4.1, "lifetime_ps": 61, "percent_of_heat": 3.4}, {"branch": 3, "at": "q = (1/11, 0, 1/3)", "equivalent_wavevectors": 6, "frequency_cm-1": 27, "speed_km_per_s": 4.1, "lifetime_ps": 60, "percent_of_heat": 3.3}, {"branch": 1, "at": "q = (0, 1/11, 1/3)", "equivalent_wavevectors": 6, "frequency_cm-1": 17, "speed_km_per_s": 2.3, "lifetime_ps": 91, "percent_of_heat": 1.6}, {"branch": 2, "at": "q = (0, 1/11, 1/3)", "equivalent_wavevectors": 6, "frequency_cm-1": 19, "speed_km_per_s": 2.3, "lifetime_ps": 90, "percent_of_heat": 1.6}, {"branch": 1, "at": "q = (1/11, 0, 1/3)", "equivalent_wavevectors": 6, "frequency_cm-1": 17, "speed_km_per_s": 2.2, "lifetime_ps": 90, "percent_of_heat": 1.5}, {"branch": 3, "at": "q = (1/11, 1/11, 0)", "equivalent_wavevectors": 6, "frequency_cm-1": 43, "speed_km_per_s": 3.9, "lifetime_ps": 34, "percent_of_heat": 1.5}], "heat_capacity_weighted_anharmonic_linewidth_percent_of_frequency": 1.0, "cubic_forces_at_classical_thermal_displacements_percent_of_harmonic": 16, "four_phonon_percent_of_heat_carrying_phonons_scattering": 6, "tunnelling_percent_of_conductivity": 1}, "structure": {"cell": {"a": 6.117, "c": 19.374}, "sites": [["Hf", "3a", 0, 0, 0], ["P", "3a", 0, 0, 0.2765], ["P", "3a", 0, 0, 0.3893], ["S", "9b", -0.001, 0.3611, 0.751], ["S", "9b", 0.0008, 0.636, 0.5816]], "relaxed_in": "r²SCAN+rVV10", "starting_structure": "a calculated one from the Alexandria database"}, "ground_state": {"method": "r²SCAN+rVV10", "program": "dft", "energy_above_hull_meV_per_atom": 0, "magnetic_order": "none"}, "notes_on_the_results": {"notes": ["The conductivity would be 7% higher without four-phonon scattering, and 5% lower in the relaxation-time approximation.", "Our own correction for the longest sound waves, which phono3py's mesh samples poorly, gives 11% of the conductivity.", "By the fitted force constants, the lowest optical mode at Γ is 102 cm⁻¹, with 67% of its kinetic energy on S (36% on S2 and 31% on S1) and 26% on Hf; and the lowest mode of the waves that double the cell, at q = (0, 0, 3/2), is 25 cm⁻¹, moving the atoms mostly perpendicular to c, with 44% of its kinetic energy on Hf, 42% on S (21% on S2 and 21% on S1) and 14% on P. Under 40 cm⁻¹ the fit can be off by tens of cm⁻¹, and can hide a weak instability. A mode can be low because its atoms are heavy, so these shares needn't show which atom is held most loosely.", "A separate calculation of its harmonic spectrum, by frozen waves, found no imaginary mode at its own wavevectors."]}, "run_times": {"this_property": ["Drawing of randomly displaced supercells: 1 s on 4 vCPUs (AMD EPYC).", "r²SCAN+rVV10 single point, 160 runs: from 5 s (27 atoms, 12 k-points) to 26 s (45 atoms, 9 k-points) on 16 vCPUs, summing to 35 min.", "r²SCAN+rVV10 single point, 2 runs (27 atoms, 9 k-points): 10 to 11 s each on 4 vCPUs (AMD EPYC).", "r²SCAN DFPT permittivity and Born charges with their ground state (9 atoms, 81 k-points, further k-points of its own for the field's response): 17 s on 16 vCPUs (Intel Xeon).", "phono3py and FourPhonon, phonon Boltzmann transport with three-phonon scattering and randomly sampled four-phonon processes, after a fit of force constants to given forces (9 atoms, 1,089 three-phonon q-points): 3.1 min on 16 vCPUs (AMD EPYC).", "Together these used 10 vCPU-hours."]}}